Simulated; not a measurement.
{"formula": "Ru2Ge3", "space_group": "P-4c2", "property": "relaxed structure and ground state", "method": {"name": "optB88-vdW", "program": "VASP 6.6.1", "in_general": "The crystal is relaxed with density functional theory in VASP, a plane-wave PAW code, using optB88-vdW, a nonlocal van der Waals functional, with spin. DFT starts from a learned potential's guess (PET-MAD or PET-OMat) where that lies near the starting structure, and from the starting structure too where the guess goes far. A few collinear magnetic orders are tried wherever a moment survives, and the relaxation keeps the starting symmetry unless such an order lowers it. All this is at 0 K, for perfectly ordered crystals, without zero-point energy, spin–orbit coupling or a Hubbard U. VASP gives the energies, forces and stresses, and our own optimiser moves the atoms and the cell, with the stress corrected for the finite cutoff."}, "structure": {"cell": {"a": 5.783, "c": 9.384}, "sites": [["Ru", "2a", 0, 0, 0.25], ["Ru", "2d", 0.5, 0.5, 0], ["Ru", "4i", 0, 0.5, 0.1226], ["Ge", "4e", 0.3258, 0.3258, 0.25], ["Ge", "8j", 0.1527, 0.2802, 0.9154]], "relaxed_in": "optB88-vdW", "starting_structure": "a calculated one from the Materials Project", "before_relaxation": {"space_group": "P-4c2", "cell": {"a": 5.739, "c": 9.28}, "sites": [["Ru", "2a", 0, 0, 0.25], ["Ru", "2d", 0.5, 0.5, 0], ["Ru", "4i", 0, 0.5, 0.1235], ["Ge", "4e", 0.3267, 0.3267, 0.25], ["Ge", "8j", 0.1515, 0.2824, 0.9144]]}}, "values": {"volume_Å3_per_atom": 15.69, "density_g_per_cm3": 8.89, "formation_energy_eV_per_atom": -0.286, "band_gap_eV": 0.41, "least_direct_gap_eV": 0.42, "magnetic_order": "none"}, "notes_on_the_results": {"notes": ["Relaxed Ru₂Ge₃: space group P-4c2, 20 atoms in the primitive cell, 15.69 Å³ per atom, 8.89 g/cm³", "Neighbours: Ru1 has 6 Ge (4 at 2.41 and 2 at 2.66 Å) and 4 Ru at 3.13 Å. Ru2 has 8 Ge (4 at 2.51 and 4 at 2.74 Å) and 4 Ru at 3.11 Å. Ru3 has 8 Ge (6 at 2.45 to 2.61 and 2 at 3.15 Å) and 4 Ru (2 at 3.11 and 2 at 3.13 Å). Ge1 has 5 Ru (2 at 2.45, 1 at 2.66 and 2 at 2.74 Å) and 3 Ge (1 at 2.85 and 2 at 2.93 Å). Ge2 has 5 Ru (4 at 2.41 to 2.61 and 1 at 3.15 Å) and 7 Ge at 2.93 to 3.31 Å.", "Formation energy: −0.286 eV per atom, from hcp Ru (space group P6_3/mmc) and Ge (space group Fd-3m).", "Magnetism: no moments survive from a start with parallel spins.", "Band gap (optB88-vdW): 0.41 eV, indirect, from Γ to a point near k = (0, 0, 0.29). At their nearest, the two edges' k-points lie 0.19 Å⁻¹ apart. The least direct gap is 0.42 eV, at Γ. Here k is in the reciprocal axes of the conventional cell."]}, "run_times": {"this_calculation": ["VASP, optB88-vdW single point, 2 runs (20 atoms): 88 s (16 k-points, spin-polarised, light settings) and 96 s (64 k-points) on 32 vCPUs (AMD EPYC).", "The learned potential PET-OMat, finite-difference Hessian to precondition DFT's relaxation (20 atoms): 11 s on 4 vCPUs (AMD EPYC).", "VASP, optB88-vdW relaxation (20 atoms, 36 k-points, 4 steps): 5.3 min on 32 vCPUs (AMD EPYC).", "VASP, optB88-vdW single point with band energies (20 atoms, 64 k-points, bands at 84 k-points): 5.9 min on 32 vCPUs (AMD EPYC).", "Together these used 7.6 vCPU-hours."]}}